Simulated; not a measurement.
{"formula": "Mo3Rh2N", "space_group": "P4_132", "property": "orbital make-up of the electronic states", "method": {"name": "r²SCAN, with Löwdin's projections of the states", "program": "our DFT code", "known_error": "In our tests on 61 crystals, our DFT code and VASP agreed within 0.05 eV on a centre and 1 point on a share nine times in ten, but another choice of orbitals often changes a share by 10 to 60% of itself, and typically moves a centre by 0.1 eV, or by 0.3 for an early metal's d and 0.7 for a metal's p."}, "notes": ["Our DFT code projects the states on free atoms' orbitals, made orthogonal by Löwdin's method, and our own script averages over energy, so counts and shares are approximate.", "A shell's centre is the mean energy of the middle 80% of its filled states, over all its element's atoms, and its marks are the means around their 10% and 90% points. Its count includes its share of the bonds, so a formally empty shell has one too.", "What a shell has below the lowest energy that is counted, as in the 2s bands of N, O and F, is left out, so its count can be short.", "Energies are from the Fermi level, and states are counted down to −12 eV. A shell may have gaps between its marks, so its centre is a mean and needn't be a level. Weight in a distant band can pull a mark far out, and the centre too.", "Densities of states are of both spins, and are converged to about 5%, except beside narrow peaks and in dips. Those at the Fermi level are averaged over about 0.1 eV, so beside a steep edge they take in its tail.", "The rest of the states lies in shells that aren't named, such as most elements' outer s, or in no orbital, as between the atoms. Most metals' empty p shells aren't projected on, so their neighbours' counts and shares take in part of that weight."], "values": {"filled_shells": {"Mo 4d": {"electrons_per_atom": 4.9, "centre_eV": -2.95, "lower_mark_eV": -6.2, "upper_mark_eV": -0.5}, "Rh 4d": {"electrons_per_atom": 8.1, "centre_eV": -3.15, "lower_mark_eV": -5.1, "upper_mark_eV": -0.7}, "N 2p": {"electrons_per_atom": 4.0, "centre_eV": -6.16, "lower_mark_eV": -7.7, "upper_mark_eV": -2.9}}, "states_at_the_fermi_level_per_eV_per_atom": 0.97, "mean_states_per_eV_per_atom_in_ranges_from_the_fermi_level": {"−1.5 to 0 eV": 0.91, "−0.3 to 0 eV": 0.91, "0 to 0.3 eV": 0.91, "0 to 1.5 eV": 0.72}, "shares_at_the_fermi_level_percent": {"Mo 4d": 56, "Rh 4d": 36, "N 2p": 3, "the rest": 5}, "states_at_the_fermi_level_per_eV_per_atom_of_its_element": {"Mo 4d": 1.09, "Rh 4d": 1.05, "N 2p": 0.15}}, "structure": {"cell": {"a": 6.785}, "sites": [["Mo", "12d", 0.125, 0.202, 0.452], ["Rh", "8c", 0.0601, 0.0601, 0.0601], ["N", "4a", 0.375, 0.375, 0.375]], "relaxed_in": "r²SCAN", "starting_structure": "a calculated one from the Alexandria database"}, "ground_state": {"method": "r²SCAN", "program": "our DFT code", "energy_above_hull_meV_per_atom": 25, "magnetic_order": "none"}, "notes_on_the_results": {"notes": ["Within 1.5 eV of the Fermi level the density of states, per eV and atom and averaged over about 0.1 eV, is highest (1.22) at +1.45 eV. Within 1.5 eV of the Fermi level it is lowest (0.27) at +0.45 eV."]}, "run_times": {"this_property": ["Our DFT code, r²SCAN single point with density of states (24 atoms, 6×6×6 k-mesh, 10×10×10 k-mesh for the density of states): 71 s on 16 vCPUs (Intel Xeon)."]}}